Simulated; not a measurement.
{"formula": "Mn2Co3Al", "space_group": "Cmmm", "property": "magnetic moments under pressure", "method": {"name": "r²SCAN, from cells of slightly less and more volume with the shape and atoms relaxed, at 0 K", "program": "dft", "known_error": "In our tests of r²SCAN on three strongly magnetic metals, the net moment's fall with pressure was within 12% of the measured one in two of them, but three times too small in YFe₂, and in 29 crystals whose d ln m/d ln V was 1 or more, another meta-GGA found no magnetic order in half, and typically differed by a factor of two in the rest."}, "notes": ["r²SCAN can give V, Cr or Mn moments that are too large, or that the real metal lacks, and may then make it far too soft. In one test, on ten metals in which a third or more of the atoms were of those elements and had at least 1 μB, three bulk moduli were 24 to 43% below the measured ones, and the rest within 18%.", "The remaining notes are on the crystal's structure and ground state.", "r²SCAN puts the magnetic metals Cr, Fe and Co too low in energy beside many of their compounds, so one that has been made can seem unstable, most of all where that element is among its competing phases.", "r²SCAN can give a metal moments that are too large, or that the real one lacks, and can choose the wrong order."], "structure": {"cell": {"a": 3.992, "b": 11.992, "c": 2.856}, "sites": [["Mn", "4i", 0, 0.3348, 0], ["Co", "2c", 0.5, 0, 0.5], ["Co", "4j", 0, 0.1685, 0.5], ["Al", "2a", 0, 0, 0]], "relaxed_in": "r²SCAN", "starting_structure": "a calculated one from the Alexandria database"}, "values": {"log_moment_slope_with_log_volume": 0.46, "hydrostatic_bulk_modulus_GPa": 196}, "ground_state": {"method": "r²SCAN", "program": "dft", "energy_above_hull_meV_per_atom": 36, "magnetic_order": "ferromagnetic"}, "notes_on_the_results": {"notes": ["With 2% less and more volume (steps of 0.02 in ln V), and the shape and atoms relaxed, in the same magnetic order, the pressure changes by +4.13 and −3.71 GPa, which is a bulk modulus of 196 GPa. Each 1% of volume changes a by 0.34%, b by 0.34% and c by 0.32%.", "The integral of the spin density's size, which is 1.63 μB per atom, changes by −0.87% when squeezed and by +0.96% when stretched, so d ln m/d ln V is 0.46. The net moment changes by −0.021 and +0.029 μB per formula unit."]}, "run_times": {"this_property": ["r²SCAN relaxation in a fixed cell, 8 runs (6 atoms, 1,296 k-points, spin-polarised): from 16 s (2 steps) to 26 s (3 steps) on 16 vCPUs (AMD EPYC), summing to 2.8 min."]}}